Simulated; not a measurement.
{"formula": "CsRb2Au3", "space_group": "P4/mmm", "property": "spin–orbit splittings at the band edges", "method": {"name": "r²SCAN with spin–orbit coupling", "program": "dft", "known_error": "In our tests on 11 semiconductors with no atom heavier than tellurium, r²SCAN's split-off energies were typically 5% under the measured ones (in Carrier and Wei, arXiv:cond-mat/0403409), while its gaps are usually too narrow, and its spin splittings have had only one test against measurement (Sakano et al., arXiv:1205.3005)."}, "notes": ["The bands, and so the gap, were made self-consistent with spin–orbit coupling, with no atom moved.", "The crystal has an inversion, which with time reversal keeps every level twofold, so no band's spins are split.", "The remaining notes are on the crystal's structure and ground state.", "In an intermetallic compound, boride, carbide or silicide of a transition metal, the gap in r²SCAN can be too wide as well as too narrow."], "structure": {"cell": {"a": 4.156, "c": 12.449}, "sites": [["Cs", "1a", 0, 0, 0], ["Rb", "2g", 0, 0, 0.338], ["Au", "1d", 0.5, 0.5, 0.5], ["Au", "2h", 0.5, 0.5, 0.1791]], "relaxed_in": "r²SCAN", "starting_structure": "a calculated one from the Alexandria database"}, "values": {"r²SCAN_gap_without_the_coupling_eV": 0.77, "r²SCAN_gap_with_the_coupling_eV": 0.74, "valence_top_at": "A", "conduction_bottom_at": "X", "valence_spin_splitting_meV": 0, "valence_spin_splitting_coefficient_α_eV_Å": 0, "conduction_spin_splitting_meV": 0, "conduction_spin_splitting_coefficient_α_eV_Å": 0}, "ground_state": {"method": "r²SCAN", "program": "dft", "energy_above_hull_meV_per_atom": 19, "magnetic_order": "none"}, "notes_on_the_results": {"notes": ["Without the coupling, neither edge is a threefold level that lies clear of the other bands, so no split-off energy is given."]}, "run_times": {"this_property": ["r²SCAN+SOC single point with band energies (6 atoms, 50 k-points, with a search for the band edges over many further k-points): 7 s on 16 vCPUs (Intel Xeon)."]}}